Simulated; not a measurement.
{"formula": "Ca3Cu2Ni(PO4)4", "space_group": "P2_1", "property": "band gap", "method": {"name": "HSE06, without phonons or spin–orbit coupling", "program": "dft", "known_error": "In our tests on 44 magnetic insulators of 3d metals, HSE06 missed the measured gap, mostly an edge of absorption, by 0.7 eV on average, and was usually too wide."}, "notes": ["The least direct gap is taken within one spin.", "HSE06's band edges were sought on its k-mesh, at points where the ground state's bands lie at or near their edges, and where its own levels pointed to a narrower gap. So a place that symmetry doesn't fix is usually taken from those bands, and is only rough.", "Excitations within a partly filled d shell can absorb light far below this gap.", "Coordinates of k are in the reciprocal axes of the conventional cell.", "The remaining notes are on the crystal's structure and ground state.", "r²SCAN+U can choose the wrong magnetic order, or give one to a crystal that really has none."], "caution": "The crystal's structure or ground state is in some doubt; see the notes after the results.", "structure": {"cell": {"a": 8.838, "b": 4.894, "c": 14.774, "beta": 94.4}, "sites": [["Ca", "2a", 0.2163, 0, 0.0169], ["Ca", "2a", 0.2536, 0.9761, 0.7496], ["Ca", "2a", 0.2887, 0.934, 0.486], ["Cu", "2a", 0.0721, 0.4439, 0.3696], ["Cu", "2a", 0.2522, 0.964, 0.2518], ["Ni", "2a", 0.4178, 0.512, 0.1273], ["P", "2a", 0.0943, 0.4484, 0.1563], ["P", "2a", 0.1279, 0.4633, 0.5892], ["P", "2a", 0.3728, 0.5055, 0.9063], ["P", "2a", 0.405, 0.4816, 0.3451], ["O", "2a", -0.0019, 0.3746, 0.0712], ["O", "2a", 0.0057, 0.4188, 0.241], ["O", "2a", 0.0372, 0.0502, 0.3967], ["O", "2a", 0.1437, 0.1546, 0.6091], ["O", "2a", 0.1672, 0.7366, 0.1494], ["O", "2a", 0.1619, 0.509, 0.4882], ["O", "2a", 0.237, 0.2541, 0.1649], ["O", "2a", 0.2457, 0.635, 0.6427], ["O", "2a", 0.2629, 0.3721, 0.8367], ["O", "2a", 0.2568, 0.6636, 0.3342], ["O", "2a", 0.3172, 0.451, 0.0023], ["O", "2a", 0.3504, 0.1815, 0.351], ["O", "2a", 0.3768, 0.8233, 0.8939], ["O", "2a", 0.463, 0.8998, 0.0973], ["O", "2a", 0.4902, 0.5308, 0.2602], ["O", "2a", 0.493, 0.5699, 0.4318]], "relaxed_in": "r²SCAN+U (U = 2.4 eV on Ni)", "starting_structure": "a calculated one from the Materials Project"}, "values": {"band_gap_eV": 3.78, "gap_type": "between opposite spins", "valence_top_at": "zone-boundary point k = (0, 0.5, 0.5)", "conduction_bottom_at": "zone-boundary point k = (0.5, 0.5, −0.5)", "least_direct_gap_eV": 3.88, "least_direct_gap_at": "near k = (0, 0.33, 0)", "sizes_of_the_largest_moments_within_atomic_spheres_μB": {"Ni": 1.72, "Cu": 0.78}}, "ground_state": {"method": "r²SCAN+U", "program": "dft", "energy_above_hull_meV_per_atom": 0, "band_gap_eV": 1.32, "magnetic_order": "ferrimagnetic", "kind_of_order_is_decided_in_this_method": false}, "notes_on_the_results": {"notes": ["The valence top is in the minority spin, and the conduction bottom in the other.", "The remaining notes are on the crystal's structure and ground state.", "The magnetic order is undecided, since the lowest states are too close to rank with confidence."]}, "run_times": {"this_property": ["HSE06 single point with band energies (52 atoms, 18 k-points, bands at 6 k-points, spin-polarised): 2.6 min on 32 vCPUs (AMD EPYC)."]}}